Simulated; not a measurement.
{"formula": "CdInIO6", "space_group": "P-31c", "property": "Bader charges", "method": {"name": "r²SCAN, with Bader's analysis of the density", "program": "our DFT code", "known_error": "In our tests on over 100 crystals, our DFT code's and VASP's mean charges of an element differed by 0.01 e in the median, and by about 0.3 e at most, in perchlorates, where our DFT code's match a calculation with all the electrons."}, "notes": ["A Bader charge is not an oxidation state: in a salt it's usually smaller, and in an alloy it also counts how the atoms share the space.", "Our own script averages the atoms' charges, and gives any maximum of the density on a bond between two like atoms of a non-metal or metalloid to those atoms.", "The values leave out spin–orbit coupling.", "The remaining notes are on the crystal's structure and ground state.", "The gap of an oxide of Zn, Cd, In or tetravalent Sn in r²SCAN is often half the real one."], "values": {"mean_charges_e": {"Cd": 1.45, "In": 2.01, "I": 3.62, "O": -1.18}, "mean_basin_volumes_Å3": {"Cd": 14.9, "In": 11.8, "I": 8.5, "O": 13.6}}, "structure": {"cell": {"a": 5.37, "c": 9.372}, "sites": [["Cd", "2b", 0, 0, 0], ["In", "2c", "1/3", "2/3", 0.25], ["I", "2d", "2/3", "1/3", 0.25], ["O", "12i", 0.038, 0.3817, 0.6361]], "relaxed_in": "r²SCAN", "starting_structure": "a calculated one from the Alexandria database"}, "ground_state": {"method": "r²SCAN", "program": "our DFT code", "energy_above_hull_meV_per_atom": 0, "magnetic_order": "none"}, "run_times": {"this_property": ["Our DFT code, r²SCAN single point with Bader charges (18 atoms, 196 k-points): 33 s on 4 vCPUs (Intel Xeon)."]}}